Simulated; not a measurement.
{"formula": "Na4ZnO3", "space_group": "Cc", "property": "refractive index and optical absorption", "method": {"name": "r²SCAN by independent particles, moved to HSE06's gap, without excitons, local fields, phonons or spin–orbit coupling", "program": "dft", "known_error": "In our tests on 54 crystals with direct gaps over 1.2 eV, it missed the refractive index measured below the gap by 3% on average, while Abbe numbers were about a quarter too high, and absorption near the edge was often only half the measured."}, "notes": ["The onsets share the error of HSE06's gap. In our tests on 31 oxides and halides of Zn, Cd, Ga, In, Ge, Sn or Sb, HSE06's gap was nearly always narrower than the measured one, by 0.55 eV on average.", "The remaining notes are on the crystal's structure and ground state.", "The gap of an oxide of Zn, Cd, In or tetravalent Sn in r²SCAN is often half the real one."], "structure": {"cell": {"a": 11.031, "b": 5.769, "c": 8.041, "beta": 113.47}, "sites": [["Na", "4a", 0, 0.1584, 0], ["Na", "4a", 0.0806, 0.2829, 0.6942], ["Na", "4a", 0.1729, 0.1613, 0.4063], ["Na", "4a", 0.2689, 0.3451, 0.1012], ["Zn", "4a", 0.4069, 0.1476, 0.7869], ["O", "4a", 0.0705, 0.5004, 0.9359], ["O", "4a", 0.2394, 0.0098, 0.6985], ["O", "4a", 0.4507, 0.4536, 0.7369]], "relaxed_in": "r²SCAN", "starting_structure": "a calculated one from the Open Quantum Materials Database"}, "values": {"refractive_index_at_long_wavelengths": 1.7, "electronic_permittivity": 2.87, "refractive_index_at_589_nm": 1.77, "refractive_index_at_589_nm_by_polarisation": {"at 4° from c": 1.73, "along b": 1.77, "nearly perpendicular to the bc plane": 1.82}, "birefringence_at_long_wavelengths": 0.061, "birefringence_at_589_nm": 0.089, "abbe_number": 9.3, "onset_of_direct_absorption_at_1_per_μm_eV": 2.82, "onset_above_band_gap_eV": 0.03, "onset_of_direct_absorption_at_10_per_μm_eV": 3.8, "direct_absorption_at_589_nm_per_μm": 0, "efficiency_of_an_ideal_solar_cell_0.5_μm_thick_by_direct_absorption_percent": 6.7}, "ground_state": {"method": "r²SCAN", "program": "dft", "energy_above_hull_meV_per_atom": 28, "magnetic_order": "none"}, "notes_on_the_results": {"notes": ["Every transition is moved up by 1.02 eV, which makes the least direct gap 2.79 eV, as in HSE06. That is also its band gap.", "The transition across r²SCAN's least direct gap, at Γ, is weak: its Kane energy 2|p|²/m is 0.92 eV, as a mean over polarisations. The first transition at that point whose mean Kane energy is 1 eV or more lies 1.18 eV higher.", "Some polarisation reaches 1 per μm at 2.79 eV, and at 3.03 eV all of them do, a spread of 0.23 eV. The first polarisation lies along b and the last at 14° from c, 90° apart.", "Up to 10 eV, the mean ε₂, smoothed by 0.1 eV, has peaks of 2.3 at 6.4 eV, 2.2 at 7.3 eV, 2.4 at 8.2 eV and 2.1 at 9.3 eV.", "Sunlight (AM1.5G) offers 3.2 mA/cm² above the band gap of 2.79 eV, of which a film 500 nm thick on a mirror, with no reflection at its front, absorbs 2.9. With only the radiative loss of a perfect absorber with that gap, a film's efficiency would be 6.7%."]}, "run_times": {"this_property": ["HSE06 single point with band energies (16 atoms, 48 k-points, bands at 4 k-points): 30 s on 16 vCPUs (AMD EPYC).", "r²SCAN single point with independent-particle optics (16 atoms, 72 k-points, 36-point k-mesh for the optics, 116 bands, k·p interpolation between the k-points): 54 s on 4 vCPUs (Intel Xeon).", "r²SCAN single point with independent-particle optics (16 atoms, 72 k-points, 1 k-point for the optics, 24 empty bands): 37 s on 4 vCPUs (Intel Xeon).", "Together these used 14 vCPU-minutes."]}}